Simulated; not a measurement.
{"formula": "Cs2ThU3O12", "space_group": "R-3m", "property": "Bader charges", "method": {"name": "r²SCAN, with Bader's analysis of the density", "program": "our DFT code", "known_error": "In our tests on over 100 crystals, our DFT code's and VASP's mean charges of an element differed by 0.01 e in the median, and by about 0.3 e at most, in perchlorates, where our DFT code's match a calculation with all the electrons."}, "notes": ["A Bader charge is not an oxidation state: in a salt it's usually smaller, and in an alloy it also counts how the atoms share the space.", "Our own script averages the atoms' charges, and gives any maximum of the density on a bond between two like atoms of a non-metal or metalloid to those atoms.", "The values leave out spin–orbit coupling.", "The remaining notes are on the crystal's structure and ground state.", "Where empty 5f levels set the gap, that in r²SCAN can be far narrower than a hybrid functional's, and we haven't tested it against measurement.", "With spin–orbit coupling a gap in r²SCAN is usually too narrow, so it needn't be nearer the real one than the gap without."], "values": {"mean_charges_e": {"Cs": 0.93, "Th": 2.82, "U": 3.03, "O": -1.15}, "mean_basin_volumes_Å3": {"Cs": 42.5, "Th": 18.4, "U": 14.3, "O": 17.6}}, "structure": {"cell": {"a": 8.032, "c": 19.448}, "sites": [["Cs", "6c", 0, 0, 0.3817], ["Th", "3a", 0, 0, 0], ["U", "9d", 0.5, 0, 0.5], ["O", "18h", 0.1262, 0.8738, 0.1815], ["O", "18h", 0.1383, 0.8617, 0.9345]], "relaxed_in": "r²SCAN", "starting_structure": "a calculated one from the Alexandria database"}, "ground_state": {"method": "r²SCAN", "program": "our DFT code", "energy_above_hull_meV_per_atom": 30, "magnetic_order": "none"}, "run_times": {"this_property": ["Our DFT code, r²SCAN single point with Bader charges (18 atoms, 5×5×5 k-mesh): 58 s on 4 vCPUs (Intel Xeon)."]}}